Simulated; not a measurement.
{"formula": "ScAg8Zn2", "space_group": "C2/m", "property": "orbital make-up of the electronic states", "method": {"name": "r²SCAN, with Löwdin's projections of the states", "program": "our DFT code", "known_error": "In our tests on 61 crystals, our DFT code and VASP agreed within 0.05 eV on a centre and 1 point on a share nine times in ten, but another choice of orbitals often changes a share by 10 to 60% of itself, and typically moves a centre by 0.1 eV, or by 0.3 for an early metal's d and 0.7 for a metal's p."}, "notes": ["Our DFT code projects the states on free atoms' orbitals, made orthogonal by Löwdin's method, and our own script averages over energy, so counts and shares are approximate.", "A shell's centre is the mean energy of the middle 80% of its filled states, over all its element's atoms, and its marks are the means around their 10% and 90% points. Its count includes its share of the bonds, so a formally empty shell has one too.", "In our tests against measurement (in arXiv:1505.05245 and arXiv:2007.11150), r²SCAN put the d states of Zn and Cd 1.6 to 3.2 eV too high.", "Energies are from the Fermi level, and states are counted down to −12 eV, or −17 for Sc 3d and Zn 3d. A shell may have gaps between its marks, so its centre is a mean and needn't be a level. Weight in a distant band can pull a mark far out, and the centre too.", "Densities of states are of both spins, and are converged to about 5%, except beside narrow peaks and in dips. Those at the Fermi level are averaged over about 0.1 eV, so beside a steep edge they take in its tail.", "The d shell of Sc is wide enough to take in part of the neighbours' states, so its weight in the filled states and at the Fermi level can be too high."], "caution": "Some of these results are doubtful; see the notes after them.", "values": {"filled_shells": {"Sc 3d": {"electrons_per_atom": 1.9, "centre_eV": -2.26, "lower_mark_eV": -6.0, "upper_mark_eV": -0.3}, "Ag 4d": {"electrons_per_atom": 9.8, "centre_eV": -5.2, "lower_mark_eV": -6.4, "upper_mark_eV": -4.0}, "Zn 3d": {"electrons_per_atom": 10.0, "centre_eV": -7.78, "lower_mark_eV": -7.9, "upper_mark_eV": -7.0}}, "states_at_the_fermi_level_per_eV_per_atom": 0.29, "mean_states_per_eV_per_atom_in_ranges_from_the_fermi_level": {"−1.5 to 0 eV": 0.3, "−0.3 to 0 eV": 0.27, "0 to 0.3 eV": 0.31, "0 to 1.5 eV": 0.47}, "shares_at_the_fermi_level_percent": {"Sc 3d": 24, "Ag 4d": 9, "the rest": 66}, "states_at_the_fermi_level_per_eV_per_atom_of_its_element": {"Sc 3d": 0.78, "Ag 4d": 0.035, "Zn 3d": 0.004}}, "structure": {"cell": {"a": 14.409, "b": 4.125, "c": 6.626, "beta": 108.95}, "sites": [["Sc", "2a", 0, 0, 0], ["Ag", "4i", 0.0993, 0, 0.4669], ["Ag", "4i", 0.1832, 0, 0.9196], ["Ag", "4i", 0.3562, 0, 0.7927], ["Ag", "4i", 0.4531, 0, 0.2715], ["Zn", "4i", 0.2738, 0, 0.3542]], "relaxed_in": "r²SCAN", "starting_structure": "a calculated one from the Alexandria database"}, "ground_state": {"method": "r²SCAN", "program": "our DFT code", "energy_above_hull_meV_per_atom": 40, "magnetic_order": "none"}, "notes_on_the_results": {"notes": ["Within 1.5 eV of the Fermi level the density of states, per eV and atom and averaged over about 0.1 eV, is highest (0.67) at +1.00 eV. Within 1.5 eV of the Fermi level it is lowest (0.26) at −0.25 eV.", "The rest of the states lies in shells that aren't named, such as most elements' outer s, or in no orbital, as between the atoms. At the Fermi level it is so large that the named shells are a poor description. Most metals' empty p shells aren't projected on, so their neighbours' counts and shares take in part of that weight."]}, "run_times": {"this_property": ["Our DFT code, r²SCAN single point with density of states (11 atoms, 486 k-points, 3,179-point k-mesh for the density of states): 2.1 min on 16 vCPUs (Intel Xeon)."]}}